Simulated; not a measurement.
{"material": "AlN/Al₀.₃₇₅Ga₀.₆₂₅N on AlN(0001)", "family": "junctions of wurtzite nitrides and oxides", "design": {"substrate": "AlN", "face": "0001", "first": "AlN", "second": "Al0.375Ga0.625N"}, "junction": "AlN/Al₀.₃₇₅Ga₀.₆₂₅N on AlN(0001)", "substrate": "AlN", "face": "0001", "method": "VASP. Each layer is strained to the substrate's lattice and relaxed in r²SCAN+rVV10. Its band edges are HSE06's, plus the shift that spin–orbit coupling gives the valence edge in r²SCAN. A superlattice of the two, relaxed in r²SCAN, lines them up. An alloy's conduction edge is the centre of its lowest unfolded valley.", "check_against_measurements": {"summary": "Against ten measured wurtzite junctions, all with GaN or ZnO as one side, changes in the barrier for holes were worse than predicting none. That comes from ScAlN on GaN, which missed a second-hand value (Jin et al., 2020, as quoted by Lonergan et al., 2026) by 0.79 eV. Our DFT code gives the same barrier within 0.01, and the cause is unchecked. Scandium was left out of these rules after that was seen. The other nine missed by 0.07 on average, where their measured barriers average only 0.11 and none is over 0.25, so they miss the bar too. Of four barriers for electrons, two came out at about half the measured value, and one at over twice it. Larger barriers are unchecked, and the gaps weren't scored.", "properties": {"barrier for electrons": {"bar": "missed, with only four measured junctions against the six needed, which were 0.18 eV off on barriers that average 0.33", "least_change_taken_as_resolved": "0.35 eV"}, "barrier for holes": {"bar": "missed, with an error in a change of 0.25 eV, or 0.09 without one junction with scandium, where predicting no change has 0.17 and the bar is half of that", "least_change_taken_as_resolved": "0.35 eV"}}, "failed": {"barrier for holes, counting one junction with scandium, which was then left out of the family": "an error in a change of 0.25 eV, against a bar of 0.09 and 0.17 for predicting no change"}}, "limits": "The atoms are at rest and the interfaces abrupt. Each layer is taken as coherent and uniform, whether or not it could be grown so. This method's gaps are mostly too small, by up to about 0.3 eV in cubic III–V compounds, 0.5 in cubic II–VI ones and 0.9 in ZnO, so it can close a narrow gap that is really open. On this polar face the layers' polarisation gives them fields. The barriers are the steps at the interfaces, without those. An alloy's small cell can split its top valence bands without any strain, which lifts its valence edge. The small cell also mixes the valleys, so the conduction edge can lie 0.3 eV above the cell's lowest level, and is then uncertain by about 0.1. The line-up is the mean over two cuts of the alloy's cell, of which the first is shown.", "definition": "A barrier is the step in energy that a carrier meets in passing from the first layer into the second, as the mean of the superlattice's two interfaces. For electrons it is the second layer's conduction edge less the first's, and for holes the first layer's valence edge less the second's.", "barriers_eV": {"HSE06": {"electrons": -0.971, "holes": -0.532}, "HSE06 with spin–orbit coupling": {"electrons": -0.971, "holes": -0.533}}, "alignment_as_calculated": "of type I, with both carriers in the second layer", "fields_along_0001_in_the_superlattices_layers_MV_per_cm": [4.7, -3.9], "first_layer": {"material": "AlN", "cell": "four atoms", "unstrained_a_by_Vegards_law_A": 3.102, "mean_strain_in_plane_percent": 0.0, "strain_along_growth_axis_percent": 0.0, "mean_tensile_stress_in_plane_GPa": 0.0, "mean_bond_lengths_A": {"Al–N": 1.888}, "band_gap_eV": {"HSE06": 5.637, "HSE06 with spin–orbit coupling": 5.636}, "HSE06_valleys_above_conduction_edge_eV": {"Γ": [-0.0], "U": [0.67, 0.67, 0.67], "K": [0.71], "M": [1.55, 1.55, 1.55]}, "r2SCAN_splitting_of_top_two_valence_bands_eV": 0.223, "structure_before_relaxing": {"cell_A": [[3.102, 0.0, 0.0], [-1.551, 2.686, 0.0], [0.0, 0.0, 4.97]], "symbols": ["Al", "N", "Al", "N"], "positions_A": [[-0.0, 1.791, 1.242], [-0.0, 1.791, 3.106], [1.551, 0.895, 3.728], [1.551, 0.895, 0.621]]}, "structure_after_relaxing": {"cell_A": [[3.102, 0.0, 0.0], [-1.551, 2.686, 0.0], [0.0, 0.0, 4.97]], "symbols": ["Al", "N", "Al", "N"], "positions_A": [[0.0, 1.791, 1.226], [-0.0, 1.791, 3.123], [1.551, 0.895, 3.711], [1.551, 0.895, 0.638]]}}, "second_layer": {"material": "Al0.375Ga0.625N", "cell": "one special quasirandom structure of 32 atoms", "unstrained_a_by_Vegards_law_A": 3.152, "mean_strain_in_plane_percent": -1.59, "strain_along_growth_axis_percent": 0.94, "mean_tensile_stress_in_plane_GPa": -7.6, "mean_bond_lengths_A": {"Al–N": 1.88, "Ga–N": 1.929}, "band_gap_eV": {"HSE06": 4.134, "HSE06 with spin–orbit coupling": 4.133}, "HSE06_valleys_above_conduction_edge_eV": {"Γ": [0.0], "U": [1.5, 1.5, 1.51], "K": [1.95], "M": [2.58, 2.58, 2.59]}, "r2SCAN_splitting_of_top_two_valence_bands_by_strain_and_the_cells_low_symmetry_eV": 0.017, "structure_before_relaxing": {"cell_A": [[6.204, 0.0, 0.0], [-3.102, 5.373, 0.0], [0.0, 0.0, 10.302]], "symbols": ["Al", "N", "Ga", "N", "Ga", "N", "Al", "N", "Ga", "N", "Al", "N", "Ga", "N", "Ga", "N", "Ga", "N", "Ga", "N", "Ga", "N", "Al", "N", "Ga", "N", "Ga", "N", "Al", "N", "Al", "N"], "positions_A": [[-0.0, 1.791, 1.288], [-0.0, 1.791, 3.219], [1.551, 0.895, 3.863], [1.551, 0.895, 0.644], [-0.0, 1.791, 6.439], [-0.0, 1.791, 8.371], [1.551, 0.895, 9.015], [1.551, 0.895, 5.795], [-1.551, 4.477, 1.288], [-1.551, 4.477, 3.219], [-0.0, 3.582, 3.863], [-0.0, 3.582, 0.644], [-1.551, 4.477, 6.439], [-1.551, 4.477, 8.371], [-0.0, 3.582, 9.015], [-0.0, 3.582, 5.795], [3.102, 1.791, 1.288], [3.102, 1.791, 3.219], [4.653, 0.895, 3.863], [4.653, 0.895, 0.644], [3.102, 1.791, 6.439], [3.102, 1.791, 8.371], [4.653, 0.895, 9.015], [4.653, 0.895, 5.795], [1.551, 4.477, 1.288], [1.551, 4.477, 3.219], [3.102, 3.582, 3.863], [3.102, 3.582, 0.644], [1.551, 4.477, 6.439], [1.551, 4.477, 8.371], [3.102, 3.582, 9.015], [3.102, 3.582, 5.795]]}, "structure_after_relaxing": {"cell_A": [[6.204, 0.0, 0.0], [-3.102, 5.373, 0.0], [0.0, 0.0, 10.3]], "symbols": ["Al", "N", "Ga", "N", "Ga", "N", "Al", "N", "Ga", "N", "Al", "N", "Ga", "N", "Ga", "N", "Ga", "N", "Ga", "N", "Ga", "N", "Al", "N", "Ga", "N", "Ga", "N", "Al", "N", "Al", "N"], "positions_A": [[-0.002, 1.787, 1.276], [-0.003, 1.83, 3.174], [1.545, 0.9, 3.856], [1.513, 0.913, 0.612], [-0.001, 1.796, 6.455], [0.001, 1.753, 8.398], [1.548, 0.896, 9.023], [1.553, 0.899, 5.792], [-1.556, 4.478, 1.284], [-1.52, 4.456, 3.233], [0.002, 3.575, 3.859], [0.002, 3.544, 0.656], [-1.544, 4.475, 6.453], [-1.58, 4.498, 8.402], [0.006, 3.583, 9.019], [0.035, 3.598, 5.761], [3.104, 1.792, 1.258], [3.105, 1.794, 3.199], [4.658, 0.897, 3.867], [4.69, 0.911, 0.602], [3.104, 1.788, 6.479], [3.101, 1.787, 8.437], [4.657, 0.889, 9.01], [4.652, 0.859, 5.815], [1.554, 4.48, 1.285], [1.519, 4.459, 3.228], [3.099, 3.582, 3.881], [3.099, 3.588, 0.578], [1.545, 4.476, 6.447], [1.58, 4.498, 8.344], [3.096, 3.587, 8.996], [3.069, 3.597, 5.827]]}}, "superlattice_before_relaxing": {"cell_A": [[6.204, 0.0, 0.0], [-3.102, 5.373, 0.0], [0.0, 0.0, 30.361]], "symbols": ["Al", "N", "Al", "N", "Al", "N", "Al", "N", "Al", "N", "Al", "N", "Al", "N", "Al", "N", "Al", "N", "Al", "N", "Al", "N", "Al", "N", "Al", "N", "Al", "N", "Al", "N", "Al", "N", "Al", "N", "Al", "N", "Al", "N", "Al", "N", "Al", "N", "Al", "N", "Al", "N", "Al", "N", "Al", "N", "Ga", "N", "Ga", "N", "Al", "N", "Ga", "N", "Al", "N", "Ga", "N", "Ga", "N", "Ga", "N", "Ga", "N", "Ga", "N", "Al", "N", "Ga", "N", "Ga", "N", "Al", "N", "Al", "N", "Al", "N", "Ga", "N", "Ga", "N", "Al", "N", "Ga", "N", "Ga", "N", "Ga", "N", "Ga", "N"], "positions_A": [[-0.0, 1.791, 1.226], [-0.0, 1.791, 3.123], [1.551, 0.895, 3.711], [1.551, 0.895, 0.638], [-0.0, 1.791, 6.196], [-0.0, 1.791, 8.093], [1.551, 0.895, 8.681], [1.551, 0.895, 5.608], [-0.0, 1.791, 11.166], [-0.0, 1.791, 13.063], [1.551, 0.895, 13.651], [1.551, 0.895, 10.578], [-1.551, 4.477, 1.226], [-1.551, 4.477, 3.123], [-0.0, 3.582, 3.711], [-0.0, 3.582, 0.638], [-1.551, 4.477, 6.196], [-1.551, 4.477, 8.093], [-0.0, 3.582, 8.681], [-0.0, 3.582, 5.608], [-1.551, 4.477, 11.166], [-1.551, 4.477, 13.063], [-0.0, 3.582, 13.651], [-0.0, 3.582, 10.578], [3.102, 1.791, 1.226], [3.102, 1.791, 3.123], [4.653, 0.895, 3.711], [4.653, 0.895, 0.638], [3.102, 1.791, 6.196], [3.102, 1.791, 8.093], [4.653, 0.895, 8.681], [4.653, 0.895, 5.608], [3.102, 1.791, 11.166], [3.102, 1.791, 13.063], [4.653, 0.895, 13.651], [4.653, 0.895, 10.578], [1.551, 4.477, 1.226], [1.551, 4.477, 3.123], [3.102, 3.582, 3.711], [3.102, 3.582, 0.638], [1.551, 4.477, 6.196], [1.551, 4.477, 8.093], [3.102, 3.582, 8.681], [3.102, 3.582, 5.608], [1.551, 4.477, 11.166], [1.551, 4.477, 13.063], [3.102, 3.582, 13.651], [3.102, 3.582, 10.578], [-0.002, 1.787, 16.186], [-0.003, 1.83, 18.084], [1.545, 0.9, 18.766], [1.513, 0.913, 15.523], [-0.001, 1.796, 21.365], [0.001, 1.753, 23.308], [1.548, 0.896, 23.933], [1.553, 0.899, 20.703], [-1.556, 4.478, 16.194], [-1.52, 4.456, 18.144], [0.002, 3.575, 18.769], [0.002, 3.544, 15.566], [-1.544, 4.475, 21.363], [-1.58, 4.498, 23.313], [0.006, 3.583, 23.93], [0.035, 3.598, 20.672], [3.104, 1.792, 16.168], [3.105, 1.794, 18.109], [4.658, 0.897, 18.778], [4.69, 0.911, 15.512], [3.104, 1.788, 21.39], [3.101, 1.787, 23.347], [4.657, 0.889, 23.92], [4.652, 0.859, 20.725], [1.554, 4.48, 16.196], [1.519, 4.459, 18.138], [3.099, 3.582, 18.792], [3.099, 3.588, 15.489], [1.545, 4.476, 21.357], [1.58, 4.498, 23.254], [3.096, 3.587, 23.907], [3.069, 3.597, 20.737], [-0.002, 1.787, 26.487], [-0.003, 1.83, 28.384], [1.545, 0.9, 29.066], [1.513, 0.913, 25.823], [-1.556, 4.478, 26.495], [-1.52, 4.456, 28.444], [0.002, 3.575, 29.07], [0.002, 3.544, 25.867], [3.104, 1.792, 26.469], [3.105, 1.794, 28.41], [4.658, 0.897, 29.078], [4.69, 0.911, 25.813], [1.554, 4.48, 26.496], [1.519, 4.459, 28.438], [3.099, 3.582, 29.092], [3.099, 3.588, 25.789]]}, "superlattice_after_relaxing": {"cell_A": [[6.204, 0.0, 0.0], [-3.102, 5.373, 0.0], [0.0, 0.0, 30.361]], "symbols": ["Al", "N", "Al", "N", "Al", "N", "Al", "N", "Al", "N", "Al", "N", "Al", "N", "Al", "N", "Al", "N", "Al", "N", "Al", "N", "Al", "N", "Al", "N", "Al", "N", "Al", "N", "Al", "N", "Al", "N", "Al", "N", "Al", "N", "Al", "N", "Al", "N", "Al", "N", "Al", "N", "Al", "N", "Al", "N", "Ga", "N", "Ga", "N", "Al", "N", "Ga", "N", "Al", "N", "Ga", "N", "Ga", "N", "Ga", "N", "Ga", "N", "Ga", "N", "Al", "N", "Ga", "N", "Ga", "N", "Al", "N", "Al", "N", "Al", "N", "Ga", "N", "Ga", "N", "Al", "N", "Ga", "N", "Ga", "N", "Ga", "N", "Ga", "N"], "positions_A": [[-0.0, 1.797, 1.238], [-0.0, 1.794, 3.126], [1.55, 0.894, 3.721], [1.549, 0.897, 0.662], [-0.0, 1.79, 6.205], [-0.0, 1.79, 8.09], [1.551, 0.895, 8.684], [1.55, 0.895, 5.609], [0.0, 1.79, 11.161], [0.001, 1.79, 13.045], [1.547, 0.896, 13.651], [1.552, 0.895, 10.569], [-1.544, 4.474, 1.231], [-1.547, 4.476, 3.122], [-0.0, 3.582, 3.727], [-0.001, 3.577, 0.599], [-1.552, 4.477, 6.205], [-1.552, 4.477, 8.091], [-0.0, 3.582, 8.684], [-0.0, 3.582, 5.612], [-1.55, 4.478, 11.165], [-1.549, 4.479, 13.053], [-0.0, 3.578, 13.644], [0.0, 3.582, 10.569], [3.101, 1.79, 1.247], [3.102, 1.79, 3.132], [4.653, 0.894, 3.721], [4.654, 0.898, 0.663], [3.102, 1.791, 6.202], [3.102, 1.791, 8.089], [4.653, 0.895, 8.684], [4.654, 0.894, 5.608], [3.102, 1.789, 11.168], [3.102, 1.788, 13.057], [4.657, 0.896, 13.649], [4.652, 0.895, 10.57], [1.544, 4.473, 1.231], [1.547, 4.476, 3.122], [3.102, 3.583, 3.718], [3.102, 3.58, 0.669], [1.552, 4.477, 6.205], [1.552, 4.477, 8.091], [3.102, 3.581, 8.687], [3.102, 3.583, 5.606], [1.55, 4.478, 11.165], [1.549, 4.478, 13.053], [3.102, 3.583, 13.637], [3.102, 3.581, 10.574], [-0.001, 1.795, 16.186], [-0.003, 1.834, 18.09], [1.544, 0.9, 18.764], [1.514, 0.913, 15.543], [-0.001, 1.796, 21.363], [0.001, 1.754, 23.311], [1.548, 0.897, 23.924], [1.552, 0.899, 20.707], [-1.547, 4.474, 16.194], [-1.517, 4.455, 18.15], [0.003, 3.576, 18.773], [-0.0, 3.541, 15.53], [-1.545, 4.475, 21.36], [-1.58, 4.499, 23.316], [0.007, 3.584, 23.924], [0.035, 3.599, 20.679], [3.104, 1.791, 16.182], [3.104, 1.793, 18.125], [4.66, 0.896, 18.775], [4.69, 0.914, 15.539], [3.104, 1.789, 21.38], [3.102, 1.789, 23.347], [4.656, 0.89, 23.913], [4.653, 0.858, 20.729], [1.547, 4.476, 16.19], [1.516, 4.458, 18.141], [3.099, 3.585, 18.787], [3.103, 3.585, 15.517], [1.546, 4.476, 21.354], [1.581, 4.499, 23.256], [3.096, 3.587, 23.9], [3.068, 3.599, 20.74], [-0.001, 1.787, 26.474], [-0.001, 1.829, 28.376], [1.544, 0.901, 29.064], [1.513, 0.914, 25.818], [-1.556, 4.48, 26.482], [-1.52, 4.459, 28.437], [-0.001, 3.574, 29.054], [0.002, 3.545, 25.867], [3.103, 1.792, 26.456], [3.102, 1.792, 28.404], [4.659, 0.901, 29.067], [4.69, 0.911, 25.811], [1.554, 4.482, 26.489], [1.519, 4.46, 28.441], [3.102, 3.582, 29.077], [3.098, 3.589, 25.788]]}, "run_times": ["r²SCAN+rVV10 relaxation of a strained layer in VASP, 2 runs (4 to 32 atoms): 98 to 836 s each on 16 vCPUs (AMD EPYC, Intel Xeon).", "r²SCAN and HSE06 levels of a strained layer in VASP, 2 runs (4 to 32 atoms): 66 to 1,508 s each on 16 vCPUs (AMD EPYC).", "r²SCAN levels of a strained layer, without and with spin–orbit coupling, in VASP, 2 runs (4 to 32 atoms): 37 to 513 s each on 16 vCPUs (AMD EPYC, Intel Xeon).", "r²SCAN relaxation of the superlattice in VASP, 2 runs (96 atoms): 1,003 to 1,195 s each on 60 vCPUs (AMD EPYC, Intel Xeon)."]}